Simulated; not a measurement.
{"material": "amorphous Ni₅₆B₂₃Mo₂₁", "nominal_atomic_percent": {"B": 23.0, "Mo": 21.0, "Ni": 56.0}, "how_its_cells_were_made": "The learned potential PET-MAD-S 1.6 cooled 6 melts of about 100 atoms (starting temperature 2900 to 3300 K) at 79 to 91 K/ps, with its pressure corrected to DFT's, to 45% of their starting temperature, and then to 300 K in a few ps. VASP, in r²SCAN at one k-point, without spin, then relaxed each glass's atoms and volume at 0 K. So fast a quench leaves more disorder than a real glass has, and the composition may really crystallise or unmix.", "cell": "Number 5 of 6. One cell's values scatter about the glass's.", "atoms_in_the_cell": {"B": 22, "Mo": 20, "Ni": 54}, "structure": {"method": "A learned potential's quench, relaxed in r²SCAN by VASP.", "cubic_cell_side_angstrom": 10.038, "positions_angstrom": {"B": [[4.36, 4.77, 0.44], [6.56, 8.98, 8.46], [9.31, 0.69, 8.85], [2.08, 4.39, 4.62], [3.86, 9.79, 5.39], [7.24, 6.73, 1.58], [3.81, 2.2, 2.23], [5.54, 4.46, 7.14], [3.05, 7.02, 6.25], [7.29, 2.89, 2.3], [4.68, 2.46, 9.2], [9.79, 7.5, 4.17], [8.01, 4.81, 9.35], [0.54, 5.58, 7.42], [4.1, 1.52, 5.53], [4.62, 6.21, 3.63], [5.9, 7.2, 8.62], [1.2, 2.52, 5.02], [0.81, 5.44, 1.51], [9.15, 2.62, 2.22], [3.37, 8.08, 0.9], [8.72, 2.95, 6.23]], "Mo": [[6.41, 5.88, 5.16], [3.15, 0.94, 7.97], [5.67, 2.4, 3.77], [1.47, 3.71, 8.42], [1.39, 1.12, 9.72], [10.02, 9.29, 5.68], [8.38, 3.87, 4.08], [3.12, 4.41, 2.48], [7.75, 8.69, 4.68], [8.72, 6.15, 5.81], [0.29, 1.72, 7.01], [8.04, 7.41, 9.58], [5.95, 0.25, 6.33], [5.65, 8.47, 0.51], [4.41, 4.29, 5.11], [8.52, 4.69, 1.42], [3.87, 0.45, 0.75], [5.75, 9.85, 3.76], [6.13, 4.84, 2.66], [1.91, 8.65, 4.12]], "Ni": [[3.92, 8.32, 2.78], [9.65, 7.03, 1.56], [0.72, 3.46, 3.33], [3.08, 2.94, 0.25], [3.45, 0.46, 3.36], [4.98, 2.47, 7.15], [2.02, 6.94, 1.97], [0.78, 3.55, 0.96], [9.6, 0.93, 1.3], [2.98, 2.56, 4.08], [7.74, 1.78, 7.8], [2.54, 8.83, 9.32], [5.69, 0.8, 8.96], [4.69, 6.27, 7.13], [9.98, 8.9, 0.19], [8.3, 9.51, 7.46], [6.71, 7.8, 6.81], [9.81, 9.09, 2.95], [6.19, 0.7, 1.5], [4.04, 6.77, 9.38], [8.99, 4.26, 7.69], [4.61, 7.9, 5.26], [2.11, 0.76, 5.44], [2.51, 5.15, 6.54], [4.41, 6.4, 1.61], [1.84, 9.31, 1.65], [0.16, 1.21, 3.98], [6.86, 3.45, 6.08], [3.99, 4.32, 8.49], [7.02, 5.66, 7.78], [1.03, 6.93, 5.82], [2.83, 6.31, 4.31], [6.24, 5.6, 0.13], [7.74, 8.78, 1.9], [1.83, 1.69, 2.07], [8.2, 6.45, 3.35], [7.96, 1.08, 3.06], [0.68, 9.42, 8.05], [0.4, 4.2, 5.78], [7.56, 2.26, 0.48], [9.42, 2.65, 9.37], [6.43, 3.53, 8.81], [2.64, 2.85, 6.44], [1.99, 6.85, 8.12], [5.31, 2.98, 1.12], [0.51, 5.76, 3.61], [4.6, 8.72, 7.96], [8.09, 1.23, 5.41], [2.38, 5.3, 0.15], [10.02, 5.6, 9.51], [9.63, 7.35, 7.79], [6.08, 7.46, 3.08], [7.78, 9.96, 9.81], [2.52, 8.82, 6.67]]}}, "density": {"method": "The volume that VASP's r²SCAN gave after the learned potential's quench.", "known_error": "Against 31 measured amorphous metals it was 3% high on average, and its root-mean-square error in a change was 9%.", "g_per_cm3": 8.75}, "resistivity": {"method": "Calculated by the Kubo–Greenwood formula, in r²SCAN without spin, by our plane-wave PAW DFT code, at 500 eV on a shifted 3×3×3 mesh. The formula's delta function is broadened to a half-width of 0.1 eV at 1/e of its height. The conductivity is averaged over the axes. The structure is VASP's relaxed one, with no thermal motion, so the temperature enters only by the Fermi function. Spin–orbit coupling, localisation beyond the cell, and a real sample's impurities, voids and surfaces are left out.", "known_error": "It narrowly missed our bar on 93 measured amorphous metals with under 40% of Mn, Fe and Co. It was about 10% low on average, and the root-mean-square error of the logarithm was 26% (32% among films), against 53% for one constant. By a split made afterwards, the 71 that are based on transition metals give 21% against 28%, with 83% of clearly different pairs in the right order, where our bar is 85%. All ten that measure over 300 µΩ cm came out at 0.4 to 0.7 of that. Only one of the 93 held nitrogen, and none was a boride or phosphide of an early transition metal.", "at_300_k_microohm_cm": 148.0, "at_other_broadenings_microohm_cm": {"0.05 eV": 153.0, "0.2 eV": 139.0, "0.4 eV": 130.0}, "notes_on_the_results": {"cautions": ["Among the checked alloys that were calculated at 100 to 200 µΩ cm, one constant did as well as this method (22%), so a small difference from another such alloy may not be real."]}}, "density_of_states": {"method": "Our sums over the same levels, in r²SCAN without spin, by our plane-wave PAW DFT code, each broadened by exp(−x²/s²) with s = 0.15 eV, and counting both spins.", "known_error": "It wasn't checked against measurements. A measured Sommerfeld coefficient is larger than the bare one, by the electrons' coupling to vibrations and spins.", "at_the_fermi_level_per_ev_and_atom": 0.7}, "run_times": ["r²SCAN ground state and Kubo–Greenwood sums in our DFT code (96 atoms): 158 s on 16 vCPUs (AMD EPYC)."]}